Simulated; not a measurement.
{"formula": "CaSc3(BO3)4", "space_group": "R32", "property": "surface energy and work function", "of": {"face": "(0 1 -1 2)", "terminations": ["O, with O at 0.12 Å and CaScB2O2 at 0.62 Å beneath it as cut", "O, with 2 O at 0.26 Å beneath it as cut"]}, "method": {"name": "r²SCAN on a slab", "program": "dft", "known_error": "In our r²SCAN tests on four faces of Fe and Ni, work functions were 0.25 to 1.0 eV too low, and Fe's mean surface energy matched measurement; other magnets' are untested."}, "notes": ["The slab was started in the crystal's magnetic order, and no other was tried at the face.", "The surface stress is rough: in our test on one face of a metal, it went from 0.8 to 1.9 N/m with the mesh and the thickness.", "The cut breaks 9.8 Sc–O (2.05 to 2.13 Å) and 3.3 Ca–O (2.46 Å) bonds per nm², for the two new faces together.", "The slab's two sides differ, so its energy and stress are their means, and any pair of numbers is in the order of the terminations.", "The slab is bare and stoichiometric. A learned potential (PET-OMat) chose its cut and starting positions, from which r²SCAN relaxed it, with its middle held. A reconstruction may have been missed, and no other thickness was tried.", "The remaining notes are on the crystal's structure and ground state.", "Without a U, r²SCAN can turn an insulating oxide or halide with moments into a metal.", "r²SCAN can give a metal moments that are too large, or that the real one lacks, and can choose the wrong order."], "caution": "The crystal's structure or ground state is in some doubt; see the notes after the results.", "structure": {"cell": {"a": 9.787, "c": 7.964}, "sites": [["Ca", "3a", 0, 0, 0], ["Sc", "9d", 0.5478, 0, 0], ["B", "3b", 0, 0, 0.5], ["B", "9e", 0.4501, 0, 0.5], ["O", "9e", 0.5906, 0, 0.5], ["O", "9e", 0.86, 0, 0.5], ["O", "18f", 0.0199, 0.2119, 0.1825]], "relaxed_in": "r²SCAN", "starting_structure": "a calculated one from the Alexandria database", "slab": {"atoms": 60, "thickness_A": 10.8, "surface_cell": {"a": 6.24, "b": 9.79, "gamma": 90.0}}}, "values": {"mean_surface_energy_J_per_m2": 0.96, "work_function_eV": [6.02, 5.8], "mean_tensile_surface_stress_averaged_over_directions_N_per_m": 0.2, "outer_atoms_move_out_from_slab_middle_A": [{"O": -0.11}, {"O": 0.1}]}, "ground_state": {"method": "r²SCAN", "program": "dft", "energy_above_hull_meV_per_atom": 54, "magnetic_order": "ferromagnetic", "kind_of_order_is_decided_in_this_method": false}, "notes_on_the_results": {"notes": ["Another cut of this face gives 0.92 J/m², as the mean of its two sides.", "The remaining notes are on the crystal's structure and ground state.", "The magnetic order is undecided, since the lowest states are too close to rank with confidence.", "The ground state's Fermi level lies about 0.2 eV below a gap of about 5.0 eV, with 1 hole between them for every 20 atoms. A functional without exact exchange, or a high symmetry, can spread out a carrier that the real crystal traps."]}, "run_times": {"this_property": ["The learned potential PET-OMat, first guess at the structure, which DFT may not use (20 atoms): 7 s on 4 vCPUs (AMD EPYC).", "The learned potential PET-OMat, screening and relaxations of candidate slabs, 4 runs: from 1.8 min (at most 96 atoms, 1 face) to 15 min (at most 200 atoms, 6 faces) on 16 vCPUs (AMD EPYC), summing to 26 min.", "r²SCAN relaxation in a fixed cell, 5 runs (spin-polarised, cell with vacuum): from 3.4 min (60 atoms, 30 k-points, 7 steps) to 19 min (80 atoms, 20 k-points, 10 steps) on 16 vCPUs (Intel Xeon), summing to 37 min.", "r²SCAN single point, 9 runs (spin-polarised): from 98 s (40 atoms, 81 k-points, cell with vacuum) to 13 min (80 atoms, 42 k-points, cell with vacuum) on 16 vCPUs, summing to 48 min.", "r²SCAN single point with band energies, 2 runs (bands at 17 k-points, spin-polarised, cell with vacuum): 6.2 min (60 atoms, 54 k-points) and 11 min (80 atoms, 42 k-points) on 16 vCPUs (Intel Xeon).", "Together these used 34 vCPU-hours.", "These runs were for 5 cuts of its faces together."]}}